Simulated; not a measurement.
{"formula": "Rb2PbGeO4", "space_group": "Pmmn", "property": "band gap", "method": {"name": "HSE06, without phonons or spin–orbit coupling, but for the values that name the coupling", "program": "dft", "known_error": "In our tests on 56 compounds of Tl, Pb or Bi, HSE06 without spin–orbit coupling missed the measured gap by 0.5 eV on average, and was usually too wide."}, "notes": ["The change that spin–orbit coupling makes to the gap is from HSE06 made self-consistent with it.", "In our tests on 16 gaps under 4 eV, HSE06 with the coupling was 0.2 eV narrower than measured on average, and it can be 1 eV narrower in an ionic crystal.", "Coordinates of k are in the reciprocal axes of the conventional cell."], "structure": {"origin_choice": 2, "cell": {"a": 5.99, "b": 8.011, "c": 6.429}, "sites": [["Rb", "4e", 0.25, 0.0121, 0.2404], ["Pb", "2a", 0.25, 0.25, 0.7445], ["Ge", "2b", 0.25, 0.75, 0.6586], ["O", "4e", 0.25, 0.5644, 0.801], ["O", "4f", 0.5107, 0.25, 0.5076]], "relaxed_in": "r²SCAN", "starting_structure": "a calculated one from the Alexandria database"}, "values": {"band_gap_eV": 4.46, "gap_type": "indirect, but nearly direct", "valence_top_at": "zone-boundary point k = (0.5, 0.5, 0)", "conduction_bottom_at": "zone-boundary point k = (0, 0.5, 0.5)", "least_direct_gap_eV": 4.48, "least_direct_gap_at": "zone-boundary point k = (0.5, 0.5, 0)", "band_gap_with_spin_orbit_eV": 4.19, "gap_type_with_spin_orbit": "indirect", "least_direct_gap_with_spin_orbit_eV": 4.25}, "ground_state": {"method": "r²SCAN", "program": "dft", "energy_above_hull_meV_per_atom": 25, "band_gap_eV": 3.71, "band_gap_with_spin_orbit_eV": 3.44, "magnetic_order": "none"}, "run_times": {"this_property": ["HSE06 single point with band energies, 2 runs (16 atoms): 16 s (18 k-points, bands at 4 k-points) and 20 s (24 k-points, bands at 5 k-points) on 16 vCPUs (AMD EPYC).", "HSE06+SOC single point with band energies (16 atoms, 18 k-points, bands at 4 k-points): 59 s on 32 vCPUs (AMD EPYC).", "Together these used 41 vCPU-minutes."]}}